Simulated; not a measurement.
{"material": "amorphous SiO₂/largely crystalline HfO₂ with an oxide layer of 75% La and 25% Rb", "family": "dipole layers between amorphous silica and largely crystalline hafnia", "design": {"dopant": "Rb", "codopant": "La", "share": 75}, "added_cations_1e14_per_cm2": {"La": 5.44, "Rb": 1.81}, "method": "Learned potentials made this structure. NEP89 quenched the two films, and PET-MAD relaxed them, and then, with every mass set to 25 u, melted the middle of the stack at 5000 K, held it at 3200 K for 4.5 ps, cooled it to 1400 K in 9 ps and then to 100 K, and relaxed it. r²SCAN at 500 eV (PAW, Γ point, dipole correction) then relaxed it for up to 12 steps, towards 0.12 eV/Å. Atoms tagged 0 stayed where the potentials put them, and those tagged 2 moved as one body. The undoped stacks' and crystalline oxides' values were calculated beforehand in the DFT code, with the same PAW files. A threshold shift is the vacuum step of a blank, which is the same stack with a layer of HfO₂, less this stack's.", "check_against_measurements": "This method missed its check: for six elements, differences between mean shifts were 0.32 V off, where 0.25 was allowed and predicting no change gives 0.44. That supports a large change's direction, and not its size. The other quantities are unchecked. No measured shift was compared for Rb.", "limits": "There is no silicon channel, gate metal or fixed charge, and the layer was put at the interface by hand. The potentials have no explicit long-range electrostatics. PET-MAD's energies favour large dipoles more than r²SCAN's do, so it probably exaggerates differences between layers. The slab's free faces can set its gap. The melt's height is fixed by an assumed volume for each oxide, which the added thickness mostly repeats.", "note": "This is one small glass. Its step scatters from glass to glass by 0.6 to 1.2 V, depending on the layer, so only the mean of many is a prediction. A state's shares are as the DFT code divides it among the atoms, and another division would give other shares.", "zero_of_the_shifts": "The blank only adds HfO₂ to HfO₂, which should shift nothing, yet its vacuum step lies 0.26 ± 0.05 V from that of the stack with no layer, for an unknown cause. So the zero of these shifts is unsure by about that much, and those from the blank were mostly more negative than the measured ones.", "threshold_shift_of_all_cells_V": {"mean": -1.153, "standard_error": 0.085, "cells": 126, "mean_from_the_stack_with_no_layer": -0.885}, "r2SCAN": {"vacuum_step_hafnia_less_silica_eV": -1.026, "slab_gap_eV": 4.038, "highest_filled_state_shares": {"Si": 0.0, "O": 0.95, "Hf": 0.04, "La": 0.01, "Rb": 0.0}, "lowest_empty_state_shares": {"Si": 0.0, "O": 0.43, "Hf": 0.37, "La": 0.2, "Rb": 0.0}, "threshold_shift_V": -1.116, "largest_force_left_eV_per_angstrom": 0.777, "dopants": {"La": {"effective_coordination_number": 5.27, "oxygen_bond_angstrom": 2.407, "share_of_its_oxygens_on_Si": 0.59, "share_of_its_oxygens_on_Hf": 0.52}, "Rb": {"effective_coordination_number": 7.9, "oxygen_bond_angstrom": 2.984, "share_of_its_oxygens_on_Si": 0.94, "share_of_its_oxygens_on_Hf": 0.12}}, "Si_O_Si_bridges": 40, "oxygens_on_one_Si": 16, "O_O_bonds": 0}, "structure_from_the_learned_potentials": {"cell_angstrom": [10.5, 10.5, 29.0], "elements": "Si Si O O O Si O Si Si O O Si O O Si O O O O O O Si O O Si Si Si Si O O O Si O O O O Si O Si O O O O O Si O O O Si O O Si O Si O O Si O O O Si O Si O O O O O Si O Si O Hf O Hf O O O O O O O O O Hf Hf Hf Hf O O O O O O O Hf Hf Hf O O O O O Hf Hf O O O O Hf O Hf O O O Hf O Hf Hf O Hf O O Hf O O O O Hf Hf Hf O Hf O O O O O Hf O Hf O O O La La O Rb O O Rb La O La O O O O La O La O", "tags": "110100111011100001001011010000100110001000000011011111000101111100111011111111111121212121222112112221222221222212122122121212212121112121111222111111111111111111", "positions_angstrom": [[7.675, 5.052, 12.946], [5.804, 7.587, 9.417], [6.332, 1.3, 5.056], [2.03, 5.936, 12.458], [5.314, 8.679, 8.264], [4.929, 1.329, 5.91], [3.709, 4.426, 10.951], [7.333, 4.159, 10.255], [2.239, 0.62, 14.468], [9.841, 3.925, 6.784], [9.051, 4.051, 12.964], [8.803, 2.54, 12.268], [1.236, 3.754, 11.273], [1.359, 10.039, 5.303], [8.41, 9.022, 7.251], [3.289, 8.158, 5.483], [5.456, 6.79, 6.28], [7.567, 5.39, 11.295], [3.045, 9.826, 7.496], [9.927, 9.384, 6.822], [4.421, 6.978, 9.996], [8.284, 3.799, 7.245], [1.822, 1.216, 10.529], [7.603, 2.858, 11.205], [10.483, 0.13, 5.948], [9.186, 6.825, 15.002], [7.74, 1.018, 5.831], [6.879, 6.454, 6.974], [4.402, 2.863, 5.99], [0.426, 1.409, 6.818], [9.962, 2.028, 11.232], [3.821, 6.833, 6.262], [3.861, 0.31, 5.22], [3.88, 0.181, 14.34], [6.306, 4.359, 13.376], [8.003, 7.577, 6.646], [0.567, 2.962, 7.21], [3.082, 6.84, 7.741], [0.77, 2.462, 10.38], [7.867, 2.301, 6.817], [8.279, 9.181, 8.843], [9.19, 0.723, 5.077], [6.716, 6.516, 8.593], [3.444, 5.372, 5.636], [4.472, 10.071, 8.269], [1.948, 3.514, 6.635], [5.909, 1.425, 15.345], [4.204, 10.441, 9.815], [2.856, 9.693, 5.866], [8.99, 0.25, 16.089], [8.843, 9.562, 11.514], [2.877, 7.123, 9.323], [6.787, 8.152, 10.581], [5.294, 10.358, 15.144], [8.104, 3.951, 8.837], [0.556, 2.949, 8.828], [3.469, 4.04, 6.586], [7.972, 6.326, 13.93], [7.447, 10.14, 6.613], [2.353, 2.277, 14.282], [4.286, 3.855, 9.531], [3.738, 2.363, 9.338], [2.213, 5.044, 11.144], [8.382, 1.521, 13.39], [3.98, 4.497, 8.091], [5.157, 0.792, 7.444], [1.944, 5.849, 9.783], [9.591, 7.393, 10.472], [3.463, 1.24, 10.487], [7.414, 4.981, 6.549], [8.438, 8.48, 10.373], [9.675, 5.629, 15.985], [5.608, 9.242, 18.528], [0.183, 2.986, 18.118], [7.473, 1.392, 19.737], [5.819, 2.706, 20.252], [9.185, 7.941, 20.32], [6.372, 9.617, 14.214], [4.984, 9.632, 16.534], [3.686, 4.901, 18.882], [9.359, 0.4, 19.182], [7.156, 0.195, 17.907], [2.261, 9.583, 23.935], [7.425, 8.13, 18.262], [2.259, 2.899, 22.409], [5.622, 4.093, 18.472], [5.758, 8.148, 22.415], [8.899, 9.388, 17.628], [4.009, 6.745, 21.929], [7.472, 2.748, 18.142], [9.26, 9.58, 23.94], [7.508, 9.267, 22.122], [2.258, 1.523, 23.882], [5.89, 5.488, 19.982], [3.691, 10.12, 18.845], [4.011, 0.234, 23.507], [0.484, 7.176, 19.531], [7.655, 1.685, 16.382], [2.259, 6.774, 23.885], [0.509, 9.267, 22.119], [0.512, 6.746, 21.928], [7.357, 5.274, 18.005], [0.509, 4.017, 22.117], [5.759, 2.9, 22.41], [7.51, 0.233, 23.508], [2.257, 4.332, 23.936], [7.507, 6.747, 21.929], [2.221, 2.083, 19.947], [4.008, 1.496, 21.926], [7.51, 5.483, 23.508], [0.511, 1.495, 21.924], [9.259, 2.899, 22.409], [9.106, 2.755, 20.347], [5.76, 4.328, 23.939], [5.726, 7.978, 20.25], [4.009, 5.483, 23.51], [7.51, 1.495, 21.925], [3.304, 5.85, 16.9], [0.51, 5.483, 23.507], [9.26, 6.77, 23.882], [0.185, 1.794, 19.721], [4.01, 4.017, 22.121], [2.321, 7.732, 20.32], [9.259, 8.149, 22.413], [8.778, 3.192, 15.94], [4.012, 9.27, 22.118], [9.259, 1.519, 23.878], [4.847, 4.525, 16.612], [2.26, 8.15, 22.412], [4.106, 6.613, 19.865], [0.51, 0.234, 23.505], [2.043, 4.528, 15.991], [7.627, 6.636, 19.657], [9.582, 5.708, 19.137], [5.759, 9.577, 23.944], [1.731, 6.566, 18.032], [9.26, 4.33, 23.937], [4.371, 7.5, 18.074], [4.166, 1.282, 19.825], [5.903, 0.135, 20.052], [9.102, 4.374, 17.56], [5.76, 1.517, 23.877], [7.51, 4.017, 22.119], [5.756, 6.768, 23.884], [2.426, 2.6, 17.133], [0.788, 8.255, 11.828], [2.192, 8.38, 10.016], [7.01, 0.894, 9.639], [1.931, 0.491, 16.084], [0.193, 8.71, 18.173], [4.905, 7.258, 13.458], [0.788, 4.756, 14.198], [3.104, 7.283, 15.594], [4.711, 2.734, 13.678], [4.472, 2.29, 18.133], [10.401, 7.066, 13.93], [5.842, 3.924, 9.769], [4.219, 1.591, 11.83], [2.45, 8.886, 17.121], [1.299, 10.191, 13.542], [8.653, 9.806, 13.867], [8.795, 8.174, 15.777]]}, "structure_after_r2SCAN": {"cell_angstrom": [10.5, 10.5, 29.0], "elements": "Si Si O O O Si O Si Si O O Si O O Si O O O O O O Si O O Si Si Si Si O O O Si O O O O Si O Si O O O O O Si O O O Si O O Si O Si O O Si O O O Si O Si O O O O O Si O Si O Hf O Hf O O O O O O O O O Hf Hf Hf Hf O O O O O O O Hf Hf Hf O O O O O Hf Hf O O O O Hf O Hf O O O Hf O Hf Hf O Hf O O Hf O O O O Hf Hf Hf O Hf O O O O O Hf O Hf O O O La La O Rb O O Rb La O La O O O O La O La O", "tags": "110100111011100001001011010000100110001000000011011111000101111100111011111111111121212121222112112221222221222212122122121212212121112121111222111111111111111111", "positions_angstrom": [[7.381, 4.729, 12.815], [5.754, 7.545, 9.39], [6.332, 1.3, 5.056], [2.083, 5.89, 12.324], [5.314, 8.679, 8.264], [4.929, 1.329, 5.91], [3.791, 4.443, 10.823], [7.227, 3.873, 10.164], [2.034, -0.071, 14.024], [9.841, 3.925, 6.784], [8.836, 3.87, 12.948], [8.749, 2.35, 12.243], [1.33, 3.678, 11.23], [1.359, 10.039, 5.303], [8.41, 9.022, 7.251], [3.289, 8.158, 5.483], [5.456, 6.79, 6.28], [7.286, 5.122, 11.201], [3.045, 9.826, 7.496], [9.927, 9.384, 6.822], [4.37, 6.988, 9.997], [8.284, 3.799, 7.245], [1.711, 1.086, 10.487], [7.628, 2.63, 11.1], [10.483, 0.13, 5.948], [8.671, 6.524, 14.813], [7.74, 1.018, 5.831], [6.879, 6.454, 6.974], [4.402, 2.863, 5.99], [0.426, 1.409, 6.818], [10.013, 1.979, 11.304], [3.821, 6.833, 6.262], [3.861, 0.31, 5.22], [3.57, -0.67, 13.777], [6.043, 3.982, 13.214], [8.003, 7.577, 6.646], [0.567, 2.962, 7.21], [3.082, 6.84, 7.741], [0.746, 2.396, 10.358], [7.867, 2.301, 6.817], [8.279, 9.181, 8.843], [9.19, 0.723, 5.077], [6.716, 6.516, 8.593], [3.444, 5.372, 5.636], [4.472, 10.071, 8.269], [1.948, 3.514, 6.635], [5.355, 0.909, 15.045], [4.131, 10.427, 9.802], [2.856, 9.693, 5.866], [8.65, -0.11, 16.032], [8.9, 9.217, 11.439], [2.861, 7.126, 9.284], [6.759, 8.021, 10.567], [4.988, 9.801, 14.665], [8.104, 3.951, 8.837], [0.556, 2.949, 8.828], [3.469, 4.04, 6.586], [7.506, 6.054, 13.753], [7.447, 10.14, 6.613], [2.162, 1.554, 14.103], [4.272, 3.705, 9.452], [3.464, 2.344, 9.282], [2.272, 4.978, 11.028], [8.261, 1.218, 13.241], [3.98, 4.497, 8.091], [5.157, 0.792, 7.444], [1.902, 5.865, 9.741], [9.455, 7.092, 10.163], [3.33, 1.203, 10.446], [7.414, 4.981, 6.549], [8.39, 8.26, 10.231], [9.196, 5.292, 15.732], [4.988, 8.718, 18.025], [-0.56, 2.396, 17.637], [6.788, 0.854, 19.335], [5.128, 2.196, 19.799], [8.514, 7.507, 19.827], [6.285, 9.311, 13.846], [4.611, 8.928, 15.967], [3.118, 4.334, 18.487], [8.669, -0.147, 18.966], [6.548, -0.37, 17.521], [1.576, 9.126, 23.477], [6.757, 7.569, 17.865], [1.574, 2.442, 21.951], [5.034, 3.539, 18.072], [5.073, 7.69, 21.957], [8.291, 8.863, 17.448], [3.324, 6.287, 21.471], [6.814, 2.182, 17.761], [8.576, 9.122, 23.482], [6.824, 8.809, 21.664], [1.573, 1.065, 23.424], [5.244, 4.977, 19.563], [3.067, 9.61, 18.248], [3.326, -0.224, 23.049], [-0.158, 6.636, 19.174], [7.137, 1.178, 16.02], [1.574, 6.316, 23.426], [-0.176, 8.809, 21.661], [-0.173, 6.288, 21.47], [6.739, 4.733, 17.613], [-0.176, 3.559, 21.658], [5.074, 2.442, 21.951], [6.825, -0.225, 23.05], [1.572, 3.874, 23.478], [6.823, 6.289, 21.471], [1.517, 1.45, 19.397], [3.323, 1.038, 21.467], [6.825, 5.025, 23.05], [-0.173, 1.037, 21.466], [8.575, 2.441, 21.951], [8.427, 2.305, 19.903], [5.076, 3.87, 23.48], [4.999, 7.484, 19.791], [3.324, 5.026, 23.052], [6.826, 1.037, 21.467], [2.692, 5.107, 16.602], [-0.175, 5.025, 23.049], [8.575, 6.312, 23.424], [-0.523, 1.291, 19.312], [3.325, 3.56, 21.663], [1.684, 7.291, 19.872], [8.575, 7.691, 21.955], [7.912, 2.866, 15.558], [3.328, 8.812, 21.66], [8.574, 1.061, 23.42], [4.343, 4.009, 16.122], [1.576, 7.692, 21.954], [3.46, 6.112, 19.434], [-0.175, -0.224, 23.047], [1.518, 3.786, 15.677], [6.978, 6.096, 19.232], [8.909, 5.194, 18.803], [5.074, 9.12, 23.485], [1.102, 5.889, 17.756], [8.575, 3.872, 23.478], [3.711, 6.909, 17.578], [3.486, 0.757, 19.33], [5.204, -0.385, 19.593], [8.504, 3.908, 17.156], [5.076, 1.06, 23.418], [6.825, 3.56, 21.661], [5.072, 6.311, 23.426], [1.628, 1.744, 16.627], [0.659, 7.988, 11.466], [2.166, 8.417, 9.863], [6.441, 0.167, 11.11], [1.536, -0.376, 15.567], [-0.344, 8.194, 17.841], [4.68, 6.858, 13.374], [0.606, 4.938, 14.006], [2.18, 6.365, 15.163], [4.305, 2.701, 13.843], [3.769, 1.792, 17.664], [9.907, 6.972, 13.816], [5.807, 3.43, 9.618], [4.046, 1.632, 11.794], [1.784, 8.175, 16.796], [0.948, 9.711, 13.065], [8.786, 9.52, 13.76], [8.258, 7.833, 15.623]]}, "run_times": ["melt and quench of 2 cells with the learned potential PET-MAD, 64 runs (162 atoms): 1,971 to 5,144 s each on 4 vCPUs (AMD EPYC, Intel Xeon).", "r²SCAN relaxation, 126 runs (162 atoms): 99 to 1,410 s each on 16 vCPUs (AMD EPYC, Intel Xeon).", "HSE06 single point, 4 runs (162 atoms): 381 to 1,614 s each on 16 vCPUs (AMD EPYC, Intel Xeon)."]}